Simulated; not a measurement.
{"formula": "CsNdP4O12", "space_group": "P2_1/c", "property": "orbital make-up of the electronic states", "method": {"name": "r²SCAN, with Löwdin's projections of the states", "program": "our DFT code", "known_error": "In our tests on 61 crystals, our DFT code and VASP agreed within 0.05 eV on a centre and 1 point on a share nine times in ten, but another choice of orbitals often changes a share by 10 to 60% of itself, and typically moves a centre by 0.1 eV, or by 0.3 for an early metal's d and 0.7 for a metal's p."}, "notes": ["Our DFT code projects the states on free atoms' orbitals, made orthogonal by Löwdin's method, and our own script averages over energy, so counts and shares are approximate.", "A shell's centre is the mean energy of the middle 80% of its filled states, over all its element's atoms, and its marks are the means around their 10% and 90% points. Its count includes its share of the bonds, so a formally empty shell has one too.", "What a shell has below the lowest energy that is counted, as in the 2s bands of N, O and F, is left out, so its count can be short.", "Energies are from the valence-band top, and states are counted down to −12 eV, or −17 for Cs 5p. A shell may have gaps between its marks, so its centre is a mean and needn't be a level. Weight in a distant band can pull a mark far out, and the centre too.", "The shares of the highest filled and the lowest empty state are means over any states that are degenerate with them. Those within 0.3 eV can differ, since a flatter band nearby can outweigh that state.", "The empty d shell of Cs isn't projected on, so the other atoms' shares take in part of that weight.", "The d shell of Nd is wide enough to take in part of the neighbours' states, so its weight in the filled states can be too high.", "These states are calculated without spin–orbit coupling, which would split Cs 5p.", "The remaining notes are on the crystal's structure and ground state.", "Nd is calculated as trivalent, with its 4f electrons held in the core, so their moment and levels are left out. Its PAW file is pslibrary's, regenerated with an added f projector that was set by agreement with VASP.", "The gap in r²SCAN is usually too narrow, but the 4f levels that are left out, above all Pr's and Tb's, can really lie inside a wide gap, and make the real one narrower still."], "caution": "Some of these results are doubtful; see the notes after them.", "values": {"filled_shells": {"Cs 5p": {"electrons_per_atom": 6.0, "centre_eV": -5.43, "lower_mark_eV": -5.9, "upper_mark_eV": -4.1}, "Nd 5d": {"electrons_per_atom": 1.1, "centre_eV": -3.36, "lower_mark_eV": -5.7, "upper_mark_eV": -0.8}, "P 3p": {"electrons_per_atom": 1.1, "centre_eV": -5.36, "lower_mark_eV": -9.8, "upper_mark_eV": -1.7}, "O 2p": {"electrons_per_atom": 5.0, "centre_eV": -2.58, "lower_mark_eV": -6.7, "upper_mark_eV": -0.4}}, "shares_within_0.3_eV_of_the_valence_band_top_percent": {"O 2p": 97, "P 3p": 1, "Nd 5d": 1, "the rest": 2}, "shares_within_0.3_eV_of_the_conduction_band_bottom_percent": {"Nd 5d": 43, "O 2p": 5, "P 3p": 4, "the rest": 48}, "shares_of_the_highest_filled_state_percent": {"O 2p": 97, "P 3p": 1, "the rest": 2}, "shares_of_the_lowest_empty_state_percent": {"Nd 5d": 16, "O 2p": 3, "P 3p": 2, "the rest": 78}}, "structure": {"cell": {"a": 10.494, "b": 9.077, "c": 13.041, "beta": 124.07}, "sites": [["Cs", "4e", 0.2259, 0.0644, 0.0406], ["Nd", "4e", 0.317, 0.7264, 0.8184], ["P", "4e", 0.0317, 0.0294, 0.2848], ["P", "4e", 0.1992, 0.6029, 0.0254], ["P", "4e", 0.3246, 0.1751, 0.3642], ["P", "4e", 0.3846, 0.0945, 0.741], ["O", "4e", 0.0443, 0.5401, 0.9038], ["O", "4e", 0.0754, 0.5809, 0.7246], ["O", "4e", 0.123, 0.5975, 0.2943], ["O", "4e", 0.1609, 0.7055, 0.0936], ["O", "4e", 0.1596, 0.1579, 0.3451], ["O", "4e", 0.2649, 0.0505, 0.5993], ["O", "4e", 0.2767, 0.2063, 0.756], ["O", "4e", 0.3002, 0.6577, 0.9873], ["O", "4e", 0.3693, 0.0364, 0.3315], ["O", "4e", 0.4224, 0.5356, 0.3227], ["O", "4e", 0.4275, 0.2453, 0.4872], ["O", "4e", 0.4868, 0.6794, 0.7473]], "relaxed_in": "r²SCAN", "starting_structure": "a measured one from the Crystallography Open Database"}, "ground_state": {"method": "r²SCAN", "program": "our DFT code", "energy_above_hull_meV_per_atom": 0, "magnetic_order_without_4f_moments": "none"}, "notes_on_the_results": {"notes": ["The highest energy at which Cs 5p holds most of the states is −5.48 eV, with no empty range between that and the next filled states.", "The rest of the states lies in shells that aren't named, such as most elements' outer s, or in no orbital, as between the atoms. At the conduction-band bottom it is so large that the named shells are a poor description. Most metals' empty p shells aren't projected on, so their neighbours' counts and shares take in part of that weight."]}, "run_times": {"this_property": ["Our DFT code, r²SCAN single point with density of states (72 atoms, 3×3×3 k-mesh, 180-point k-mesh for the density of states): 11 min on 16 vCPUs (Intel Xeon)."]}}